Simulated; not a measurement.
{"formula": "Nb2O5", "space_group": "C2/c", "property": "a dopant's or impurity's charge states, levels and formation energy", "of": {"defect": "W on Nb's site"}, "series": ["Guests on Nb's site in Nb2O5 (C2/c)", "W on Nb's site in different crystals"], "results": {"r²SCAN": {"method": {"name": "r²SCAN supercell at one k-point, searched from several starting structures in PBEsol, corrected for its size, and set against HSE06's band edges, with the energies of the states that are stable or nearly so from a larger supercell of 168 atoms", "program": "VASP 6.6.1 for the supercells and the alignment of the band edges, and our DFT code for the host's permittivities, gap in HSE06 and competing phases, with our own scripts for the search, the relaxations and the size correction", "known_error": "As it's run here, against 33 measured levels of 4d and 5d metals on a site (21 in Si or Ge), this method was 0.18 eV off on average, or 14% of the gap (35% at worst), and mostly too high, where guessing mid-gap is 26% off. Any that it didn't find in the gap (5) count as at its edge. That passed our mark. The tests of the method as it's run here weren't blind: the calculation, and our rules for which values count, were refined after results on those cases had been seen, though nothing was fitted to them. Formation energies were checked only for 8 interstitial 3d metals in Si, and were 0.43 eV (16%) from measured ones on average, and mostly too low.", "formation_energies": "They are VASP's, all raised by 0.32 eV, which is our DFT code's difference from it on single points at a charge of +1, each with its own elements. That is because VASP's PAW files here are lighter. The codes' difference can change with the guest's valence and bonds, so at another charge most of that shift may not apply."}, "values": {"host_band_gap_in_HSE06_eV": 4.06, "stable_charges": [1, 0], "further_charges_may_be_stable": true, "transition_levels": [{"charges": "+1/0", "above_valence_band_eV": null, "below_conduction_band_eV": null}], "formation_energy_with_fermi_level_at_valence_band_top_eV": {"+1": -3.07, "0": null}, "formation_energy_with_fermi_level_in_mid_gap_eV": -1.04, "growth_for_these_energies": {"favours_the_defect": "most", "chemical_potentials_from_elements_at_0_K_eV": {"W": -0.05, "Nb": -2.13}, "in_equilibrium_with": ["solid Nb₉WO₂₅ (structure by analogy)"]}, "unpaired_electrons": {"+1": 0, "0": 1}}, "bader_charges": {"method": "Bader's partition of r²SCAN's density in our DFT code, on VASP's structures and spins, in units of e. They are usually much smaller than formal charges.", "by_the_cell's_charge": {"+1": {"guest": 3.16, "atom_that_it_replaces": 2.88, "nearest_neighbours": [{"element": "O", "count": 6, "mean_charge": -1.14, "in_the_perfect_crystal": -1.17}]}}}, "second_code": {"method": "Our DFT code repeated the stable states in r²SCAN as single points on VASP's structures and spins, with its own PAW files and its own energies of the elements. It then searched each for a lower electronic state, with the spin free and the atoms held. The structures, the band edges, any change in a larger supercell and any hydrogen-like estimate are taken from the first calculation, so those aren't checked. For a localised carrier only the closed shell at its structure was repeated, since its energy is taken from that.", "formation_energy_from_the_elements_in_mid_gap": {"dft_eV": 1.04, "difference_as_percent": 45.0}, "search_by_charge": {"+1": "It found no state more than 0.05 eV lower."}}}, "HSE06": {"method": {"name": "HSE06 supercell at one k-point, with the atoms relaxed from where r²SCAN left them after a search in PBEsol, and corrected for its size, with r²SCAN's changes of energy in a larger supercell of 168 atoms", "program": "Our DFT code, after the semilocal runs in VASP 6.6.1, with our own scripts for the search, the relaxations and the size correction", "known_error": "As it's run here, against 33 measured levels of 4d and 5d metals on a site (21 in Si or Ge), this method was 0.12 eV off on average, or 10% of the gap (32% at worst), and mostly too high, where guessing mid-gap is 26% off. Any that it didn't find in the gap (6) count as at its edge. That passed our mark. The tests of the method as it's run here weren't blind: the calculation, and our rules for which values count, were refined after results on those cases had been seen, though nothing was fitted to them."}, "values": {"host_band_gap_eV": 4.08, "stable_charges": [1, 0, -1], "further_charges_may_be_stable": true, "transition_levels": [{"charges": "+1/0", "above_valence_band_eV": 3.61, "below_conduction_band_eV": 0.48}, {"charges": "0/-1", "above_valence_band_eV": 4.06, "below_conduction_band_eV": 0.02}], "capture_of_a_carrier": {"charge_before": 0, "captures": "hole", "zero_phonon_line_eV": 3.61, "relaxation_energy_eV": 0.9, "mean_phonon_energy_meV": 89, "huang_rhys_factor": 10.0, "classical_barrier_to_nonradiative_capture_eV": 2.05, "emission_peak_if_radiative_eV": 2.71, "emission_width_at_300_K_eV": 0.69}}}, "DD-RSH-CAM": {"method": {"name": "DD-RSH-CAM supercell at one k-point, with the atoms relaxed from where r²SCAN left them after a search in PBEsol, and corrected for its size, with r²SCAN's changes of energy in a larger supercell of 168 atoms", "program": "Our DFT code, after the semilocal runs in VASP 6.6.1, with our own scripts for the search, the relaxations and the size correction", "known_error": "As it's run here, against 31 measured levels of 4d and 5d metals on a site (21 in Si or Ge), this method was 0.17 eV off on average, or 13% of the gap (32% at worst), and mostly too high, where guessing mid-gap is 25% off. Any that it didn't find in the gap (6) count as at its edge. That passed our mark. It gave no value for 2 more. The tests of the method as it's run here weren't blind: the calculation, and our rules for which values count, were refined after results on those cases had been seen, though nothing was fitted to them."}, "values": {"host_band_gap_eV": 4.82, "stable_charges": [1, 0, -1], "further_charges_may_be_stable": true, "transition_levels": [{"charges": "+1/0", "above_valence_band_eV": 4.02, "below_conduction_band_eV": 0.79}, {"charges": "0/-1", "above_valence_band_eV": 4.51, "below_conduction_band_eV": 0.3}], "capture_of_a_carrier": {"charge_before": 0, "captures": "hole", "zero_phonon_line_eV": 4.02, "relaxation_energy_eV": 1.01, "mean_phonon_energy_meV": 88, "huang_rhys_factor": 11.6, "classical_barrier_to_nonradiative_capture_eV": 2.23, "emission_peak_if_radiative_eV": 3.01, "emission_width_at_300_K_eV": 0.73}}}}, "formation_energy_from_the_elements_in_mid_gap": {"about": "The guest comes from its element at 0 K, and any atom that it replaces returns to its own, so no compound limits their chemical potentials. The Fermi level is in the middle of HSE06's gap, and each method has its own lowest charge there. The elements have r²SCAN's structures and magnetic orders in each method, but for weak moments and moves worth under 0.05 eV, and any change that r²SCAN found in a larger supercell is added in each. Unless it's noted otherwise, the r²SCAN and rev-vdW-DF2 values are VASP's, shifted by our DFT code's difference from it on single points in r²SCAN. The HSE06 value comes from the same code and supercells as its levels, with no dispersion forces. The rev-vdW-DF2 value comes from single points in VASP on r²SCAN's structures and spins, at each charge within 0.5 eV of the lowest in r²SCAN. HSE06's and rev-vdW-DF2's formation energies haven't been checked against measurements. HSE06's value rests on elemental Nb and W, and a hybrid is poorly suited to a metal with partly filled d bands. The shift of VASP's values is 0.32 eV upwards.", "r²SCAN": {"program": "VASP, shifted towards our DFT code", "charge": 1, "energy_eV": 1.04}, "HSE06": {"program": "our DFT code", "charge": 1, "energy_eV": 1.28, "by_charge_with_fermi_level_at_valence_band_top_eV": {"+1": -0.76, "0": 2.85, "−1": 6.91}}, "rev-vdW-DF2": {"program": "VASP, shifted towards our DFT code", "charge": 1, "energy_eV": 1.0}, "agreement": {"on_the_sign": "they agree", "spread_eV": 0.28, "spread_as_percent_of_the_mean_size": 25}}, "explaining_quantities": {"about": "These are for the first supercell, and the charges that came out stable, except those whose energy is only an estimate. Each functional relaxes from the last one's structure, and stops once it's predicted to gain under 8 meV more (16 in r²SCAN, after its first step), so distances may be a few hundredths of an Å off its own minimum, or still the last one's. One k-point can split bonds that should be equal, by as much as 6% for a soft centre in a narrow gap, and so a splitting of that size doesn't show a real distortion. A guest's move off its site may be false too. Orbitals are Kohn–Sham ones at the supercell's one k-point, which misses the band edges, and count from that functional's own valence-band top with no correction for the cell's charge, so they aren't transition levels. The nearest atoms needn't all be bonded.", "host_band_edges_on_r²SCAN's_structure_with_the_mean_potentials_aligned": {"r²SCAN": {"valence_band_top_eV": 0.0, "conduction_band_bottom_eV": 3.01}, "HSE06": {"valence_band_top_eV": -0.7, "conduction_band_bottom_eV": 3.36}}, "host_static_permittivity_in_r²SCAN_principal_values": [17.1, 30.3, 58.0], "r²SCAN": {"moments_and_shares": "within VASP's atomic spheres", "nearest_atoms_of_the_replaced_atom_Å": {"O": [1.82, 1.93, 1.96, 2.06, 2.13, 2.23]}, "by_charge": {"+1": {"no_atom_moved_in_this_functional": true, "nearest_atoms_Å": {"O": [1.76, 1.85, 1.87, 1.99, 2.04, 2.13]}, "guest_off_its_site_Å": 0.06, "largest_move_of_a_host_atom_Å": 0.11, "the_cell's_moment_μB": 0, "highest_filled_orbital": {"eV": -0.12, "percent_on_the_guest": 0}, "lowest_empty_orbital": {"eV": 2.99, "percent_on_the_guest": 20}}, "0": {"is_settled": false, "nearest_atoms_Å": {"O": [1.75, 1.9, 1.96, 1.98, 2.05, 2.12]}, "guest_off_its_site_Å": 0.08, "largest_move_of_a_host_atom_Å": 0.1, "percent_of_the_trapped_carrier_on_the_guest": 50}}}, "HSE06": {"moments_and_shares": "Hirshfeld's and Voronoi's, in our DFT code", "nearest_atoms_of_the_replaced_atom_Å": {"O": [1.78, 1.91, 1.94, 2.07, 2.12]}, "by_charge": {"+1": {"nearest_atoms_Å": {"O": [1.74, 1.84, 1.86, 2.0, 2.05, 2.14]}, "guest_off_its_site_Å": 0.05, "largest_move_of_a_host_atom_Å": 0.12, "the_cell's_moment_μB": 0, "highest_filled_orbital": {"eV": -0.14, "percent_on_the_guest": 0}, "lowest_empty_orbital": {"eV": 4.15, "percent_on_the_guest": 15}}, "0": {"nearest_atoms_Å": {"O": [1.74, 1.93, 1.99, 2.0, 2.08, 2.13]}, "guest_off_its_site_Å": 0.08, "largest_move_of_a_host_atom_Å": 0.06, "the_cell's_moment_μB": 1, "moment_on_the_guest_μB": 0.65, "highest_filled_orbital": {"eV": 2.9, "percent_on_the_guest": 47}, "lowest_empty_orbital": {"eV": 4.25, "percent_on_the_guest": 3}}, "-1": {"nearest_atoms_Å": {"O": [1.83, 1.95, 1.97, 2.03, 2.08, 2.15]}, "guest_off_its_site_Å": 0.12, "largest_move_of_a_host_atom_Å": 0.08, "the_cell's_moment_μB": 2, "moment_on_the_guest_μB": 1.12, "highest_filled_orbital": {"eV": 3.37, "percent_on_the_guest": 38}, "lowest_empty_orbital": {"eV": 4.22, "percent_on_the_guest": 5}}}}, "DD-RSH-CAM": {"moments_and_shares": "Hirshfeld's and Voronoi's, in our DFT code", "nearest_atoms_of_the_replaced_atom_Å": {"O": [1.77, 1.9, 1.94, 2.06, 2.12]}, "by_charge": {"+1": {"nearest_atoms_Å": {"O": [1.73, 1.83, 1.85, 2.0, 2.05, 2.14]}, "guest_off_its_site_Å": 0.05, "largest_move_of_a_host_atom_Å": 0.12, "the_cell's_moment_μB": 0, "highest_filled_orbital": {"eV": -0.15, "percent_on_the_guest": 0}, "lowest_empty_orbital": {"eV": 4.92, "percent_on_the_guest": 15}}, "0": {"nearest_atoms_Å": {"O": [1.73, 1.93, 1.99, 2.01, 2.08, 2.11]}, "guest_off_its_site_Å": 0.09, "largest_move_of_a_host_atom_Å": 0.08, "the_cell's_moment_μB": 1, "moment_on_the_guest_μB": 0.7, "highest_filled_orbital": {"eV": 2.89, "percent_on_the_guest": 50}, "lowest_empty_orbital": {"eV": 5.02, "percent_on_the_guest": 2}}, "-1": {"nearest_atoms_Å": {"O": [1.84, 1.97, 1.97, 2.07, 2.08, 2.13]}, "guest_off_its_site_Å": 0.13, "largest_move_of_a_host_atom_Å": 0.08, "the_cell's_moment_μB": 2, "moment_on_the_guest_μB": 1.28, "highest_filled_orbital": {"eV": 3.42, "percent_on_the_guest": 45}, "lowest_empty_orbital": {"eV": 4.99, "percent_on_the_guest": 4}}}}}, "structure": {"host": {"relaxed_in": "r²SCAN", "relaxed_by": "our DFT code", "cell": {"a": 12.795, "b": 4.893, "c": 5.577, "beta": 104.55}, "sites": [["Nb", "8f", 0.1403, 0.2423, 0.2512], ["O", "4e", 0, 0.1056, 0.25], ["O", "8f", 0.1099, 0.4453, 0.9734], ["O", "8f", 0.2055, 0.07, 0.6279]], "starting_structure": "a measured one from the Crystallography Open Database"}, "defect_in_r²SCAN": {"supercell_vectors_Å": [[6.397, -7.339, 0.03], [-7.823, -2.446, 5.362], [-4.971, -7.339, -5.421]], "the_16_nearest_atoms_from_the_guest_by_charge_Å": {"+1": [["O", -0.02, 0.94, -1.49], ["O", -1.72, -0.68, -0.04], ["O", 0.95, -1.49, -0.63], ["O", -0.7, 1.49, 1.12], ["O", 1.75, 0.87, 0.6], ["O", 0.29, -0.83, 1.94], ["O", -1.09, -1.65, -2.75], ["Nb", 2.12, 0.06, 2.67], ["O", -2.87, 1.52, -1.22], ["O", 2.82, -1.47, 1.5], ["O", 1.0, 3.32, -0.7], ["O", 2.48, 1.59, -2.07], ["Nb", -3.6, -0.01, -0.06], ["Nb", -0.73, -2.38, 2.65], ["O", -0.74, -3.38, 1.13], ["Nb", 2.82, 2.43, -0.03]], "0, not settled": [["O", -0.01, 0.91, -1.5], ["O", -1.77, -0.71, -0.04], ["O", 0.96, -1.57, -0.69], ["O", -0.74, 1.47, 1.11], ["O", 1.77, 0.86, 0.6], ["O", 0.27, -0.84, 1.92], ["Nb", 2.1, 0.04, 2.66], ["O", -1.12, -1.66, -2.77], ["O", -2.89, 1.5, -1.23], ["O", 2.8, -1.49, 1.49], ["O", 0.97, 3.3, -0.7], ["Nb", -3.57, -0.06, -0.07], ["O", 2.48, 1.59, -2.08], ["Nb", -0.73, -2.4, 2.63], ["O", -0.76, -3.4, 1.11], ["Nb", 0.67, -2.38, -2.74]]}}}, "notes": {"on all the methods": ["Charges from +1 to −1 were calculated, in a supercell of 70 atoms whose images lie 9.7 Å apart. There, at one mean-value k-point, away from Γ, VASP relaxed 32 defect structures with PBEsol, and then, with r²SCAN, the best at each charge that the defect held. A relaxation stops, often at its first step in the second functional, once it is predicted to gain under 4 meV more in the first or 8 meV in the second (16 after its first step), and that gain is counted. One that runs out of steps may have up to 50 meV left. The size correction (after Kumagai and Oba) uses a static permittivity of 17 to 58 by axis. Of the structures in PBEsol, 12 began from random distortions, at charges of +1, 0 and −1. Where PBEsol left other forms near the best there, the lowest few were relaxed in r²SCAN too. That stage found no clearly lower state that is counted.", "Only the nearest neighbours are listed, so longer bonds may be left out.", "Every value leaves out spin–orbit coupling, which in r²SCAN hardly changes the host's gap. It is strong in the 5d shell of W, so any level or spin that involves that shell is less sure.", "The host was relaxed with its symmetry kept. On a coarser k-mesh that both codes took, VASP's gap with the supercell's PAW files differs from our DFT code's in HSE06 by −0.085 eV (−2.1%), and in DD-RSH-CAM by −0.088 eV (−1.8%). The conduction-band bottom is set by our DFT code's gap, so depths below it from VASP's cells would change by as much against VASP's own.", "DD-RSH-CAM's share of exact exchange comes from the electronic permittivity in r²SCAN, and wasn't made self-consistent. Fitted to the screening in the random-phase approximation on r²SCAN's bands, its inverse range is 1.41 Å⁻¹.", "The search can still miss a lower structure. In 91 settled defects of a random sample, twelve further random starting structures at each charge that they held lowered the least energy at some Fermi level by over 0.1 eV in 11, in r²SCAN's first supercell. The median of those falls was 0.4 eV (17% of the gap), and the largest 1.9 eV. Counting unstable charges too, 27 of 424 states fell by over 0.1 eV. This record's values include no such further random structures.", "To scale any error here, 0.1 eV is 2.5% of this crystal's gap in HSE06. The tests and other runs of ours that the methods' notes cite mostly used earlier builds of the programs."], "on r²SCAN": ["Aligned by the mean electrostatic potential, HSE06's valence-band top lies 0.70 eV below r²SCAN's, and its conduction-band bottom 0.35 eV above r²SCAN's, whose gap is 3.01 eV with the supercell's settings. Unless it is said below, a deep level stays put while those edges move, so its depth changes by that edge's shift.", "With r²SCAN, VASP also relaxed the states that are stable or nearly so in a larger supercell, of 168 atoms whose images lie 12.8 Å apart, and corrected them likewise. That changed their energies by +0.02 eV at +1 and −0.04 eV at 0 with the electron trapped. The results include those changes, while the structures and the relaxation that follows a capture are the first cell's. Any other charge takes the change of the nearest one that was repeated without a trapped carrier. Counting from the valence-band top, the first cell alone gave (+1/0) at 3.61 eV. Not all of that is settled.", "It isn't known whether the defect can turn negative.", "At a charge of +1, it has 6 O at 1.76 to 2.13 Å, where Nb had 6 O at 1.80 to 2.22 Å. At a charge of 0 the defect has the localised electron. 50% of its orbital is on one W, with 15% in all on two Nb nearby. The W's 6 bonds to O, of 1.76 to 2.13 Å, change by between −0.01 and +0.09 Å.", "The following capture's numbers are only for information, and aren't settled, since the energy of one of its two charges isn't. At a charge of 0 the defect can capture a hole from the valence-band top, which frees 3.56 eV. The atoms then move, by 1.3 amu^½ Å in mass-weighted distance, and give 0.60 eV to phonons, so the emission peaks at 2.96 eV. Of that relaxation, 0.29 eV is the correction for the cell's size, mostly for the ions' polarisation beyond it. The motion and its forces are only those within the cell. By the forces that set off that motion, the phonons' mean energy is 86 meV, and so the Huang–Rhys factor is 6.9. That makes the band 0.53 eV wide at half its height in the cold, and 0.55 eV at 300 K. The two states' parabolas cross 3.7 eV up, which is the classical barrier to capture without light. Any error in HSE06's gap passes into these energies.", "Where W has a partly filled d or f shell, its levels are less sure, since r²SCAN misplaces such a shell. At a charge of −1 the extra electrons spread widely from each of the search's usual starting structures that settled in PBEsol, whose conduction band lies too low. So four distorted starting structures were relaxed again at a k-point where that band lies 0.11 eV higher. None gave a settled structure with those electrons localised in the gap. A DX centre isn't ruled out.", "At a charge of 0 the electron is loosely trapped. In our tests such ones came out up to 1.1 eV deeper than in HSE06, so that charge's energy and levels aren't settled.", "These numbers aren't settled, and are only for information. With the Fermi level at the valence-band top, the formation energy came out at 0.49 eV at a charge of 0. A localised carrier's energy is from an orbital of the distorted cell without it, and moves with its band edge from r²SCAN to HSE06. Counted from the valence-band top, the runs put the level (+1/0) at 3.56 eV.", "O₂ is taken as no richer than at 1000 K and 1 bar, and all else is at 0 K. With the Fermi level less than 3.07 eV above the valence-band top its energy is below zero, so it would form until it had pushed the Fermi level back.", "In such a compound of Nb, HSE06's gap may be too wide as well as too narrow, and the levels' depths err with it. The edges' error also passes into the formation energies of charged states, and of those with a shallow or localised carrier.", "The chemical potentials rest on energies at 0 K in r²SCAN, by our DFT code, of the elements, the host and any competing phases, each relaxed within its symmetry and searched for lower magnetic states in small cells. Those phases were picked from lists of known and predicted crystals by earlier calculations and learned potentials' estimates, so one may have been missed. Unmeasured cells that seem to be only the host with a little of the guest weren't counted.", "The formation energy depends only on the difference between the two chemical potentials, and other pairs may give the same.", "The potentials depend on a compound of which our lists have no measured structure. If it isn't really so stable, the defect would usually cost less."], "on HSE06": ["Our DFT code then relaxed the perfect cell and four of the defect's structures in HSE06, on the same lattice. The perfect cell's atoms moved by up to 0.11 Å, which gained 1.05 eV, and the defect's structures were given the same moves beforehand. The valence-band top and the gap of 4.08 eV are HSE06's by our DFT code for the crystal's own cell, whose atoms were relaxed likewise, but on a k-mesh and with its symmetry kept. That widened the gap by 0.02 eV.", "At each structure's end our DFT code searched for a lower electronic state, with the net spin free. The atoms were held in that search, so it can miss a state that is lower only once they have moved. At a charge of −1 the state that counts is that search's, with two unpaired electrons, and lies 0.19 eV below the state with no net spin from which the search began, which is part of its gain on relaxing.", "With r²SCAN, VASP also relaxed the states that are stable or nearly so in a larger supercell, of 168 atoms whose images lie 12.8 Å apart, and corrected them likewise. That changed their energies by +0.02 eV at +1 and −0.04 eV at 0. HSE06 wasn't run in that cell, and its energies at those charges are given the same changes. Any other charge takes the change of the nearest one that was repeated without a trapped carrier. Where its own electron is spread and not trapped, that state takes the change of the one without it.", "As the Fermi level rises through the gap, the defect's charge goes from +1 to 0, then −1. (+1/0) lies 3.61 eV above the valence-band top and 0.48 eV below the conduction-band bottom. (0/−1) lies 4.06 eV above the valence-band top and 0.02 eV below the conduction-band bottom.", "Counting from the valence-band top, the study from r²SCAN's energies, in HSE06's gap of 4.06 eV on r²SCAN's structure, has (+1/0) at 3.56 eV. That study's energy at a charge of 0 isn't plain r²SCAN's, whose self-interaction tends to spread a carrier. The trapped electron's energy is taken from its orbital, as calculated in the same structure without that carrier. Not all of that study's levels are settled.", "At a charge of +1, it has 5 O at 1.74 to 2.05 Å, where Nb had 5 O at 1.76 to 2.13 Å. At a charge of 0, with one unpaired electron and 62% of the atoms' spin on one W, it has 5 O at 1.74 to 2.08 Å, where Nb had 5 O at 1.76 to 2.13 Å. At a charge of −1, with two unpaired electrons and 56% of the atoms' spin on one W, it has 6 O at 1.83 to 2.15 Å, where Nb had 6 O at 1.76 to 2.22 Å.", "The defect's own relaxation in HSE06 gained 0.03 eV at +1, 0.09 eV at 0 and 0.35 eV at −1. With self-interaction taken out, the study in r²SCAN traps an electron 0.51 eV from the conduction-band bottom, at a charge of 0. Methods can differ by half an eV or more on such a carrier, even on one structure.", "At a charge of 0 the defect can capture a hole from the valence-band top, which frees 3.61 eV. The atoms then move, by 1.6 amu^½ Å in mass-weighted distance, and give 0.90 eV to phonons, so the emission peaks at 2.71 eV. Of that relaxation, 0.33 eV is the correction for the cell's size, mostly for the ions' polarisation beyond it. The motion and its forces are only those within the cell. By the forces that set off that motion, the phonons' mean energy is 89 meV, and so the Huang–Rhys factor is 10. That makes the band 0.67 eV wide at half its height in the cold, and 0.69 eV at 300 K. The two states' parabolas cross 2.0 eV up, which is the classical barrier to capture without light. Any error in HSE06's gap passes into these energies. Stiff modes rule the phonons' mean energy, so the Huang–Rhys factor is a lower bound. This isn't the light of a transition within W's own d or f shells, which wasn't calculated. This hybrid's light, as it's calculated here, wasn't checked against measurement.", "Where W has a partly filled d or f shell, its levels are less sure, since its starting structures and spins come from semilocal functionals, and a hybrid too can misplace such a shell. At a charge of −1 the extra electrons spread widely from each of the search's usual starting structures that settled in PBEsol, whose conduction band lies too low. So four distorted starting structures were relaxed again at a k-point where that band lies 0.11 eV higher. None gave a settled structure with those electrons localised in the gap. A DX centre isn't ruled out.", "No starting structure put a second electron into the first one's distortion, so a state with two may lie lower than any here, which would deepen its level or add one.", "The level (0/−1) lies so near the conduction-band bottom that the charge −1 may not be stable. In such a compound of Nb, HSE06's gap may be too wide as well as too narrow, and the levels' depths err with it."], "on DD-RSH-CAM": ["Our DFT code then relaxed the perfect cell and four of the defect's structures in DD-RSH-CAM, on the same lattice. The perfect cell's atoms moved by up to 0.15 Å, which gained 1.88 eV, and the defect's structures were given the same moves beforehand. The valence-band top and the gap of 4.82 eV are DD-RSH-CAM's by our DFT code for the crystal's own cell, whose atoms were relaxed likewise, but on a k-mesh and with its symmetry kept. That hardly changed the gap. DD-RSH-CAM's share of exact exchange falls from 100% at short range to 18% at long range, which is the inverse of the crystal's electronic permittivity, and is half way between at 0.3 Å. Where a band edge is made of d levels whose shell isn't full, DD-RSH-CAM's gap can be far too wide: by 1 to 3 eV in the monoxides from MnO to NiO (Liu et al., 2020, J. Phys.: Condens. Matter 32, 015502). In our tests it is 0.7 eV too wide in TiO₂, whose shell is empty, and in LiCoO₂, whose cobalt has no moment, it is 6.5 eV where HSE06 gives 4.2.", "At each structure's end our DFT code searched for a lower electronic state, with the net spin free. The atoms were held in that search, so it can miss a state that is lower only once they have moved. At a charge of −1 the state that counts is that search's, with two unpaired electrons, and lies 0.32 eV below the state with no net spin from which the search began, which is part of its gain on relaxing.", "With r²SCAN, VASP also relaxed the states that are stable or nearly so in a larger supercell, of 168 atoms whose images lie 12.8 Å apart, and corrected them likewise. That changed their energies by +0.02 eV at +1 and −0.04 eV at 0. DD-RSH-CAM wasn't run in that cell, and its energies at those charges are given the same changes. Any other charge takes the change of the nearest one that was repeated without a trapped carrier. Where its own electron is spread and not trapped, that state takes the change of the one without it.", "As the Fermi level rises through the gap, the defect's charge goes from +1 to 0, then −1. (+1/0) lies 4.02 eV above the valence-band top and 0.79 eV below the conduction-band bottom. (0/−1) lies 4.51 eV above the valence-band top and 0.30 eV below the conduction-band bottom.", "Counting from the valence-band top, the study from r²SCAN's energies, in HSE06's gap of 4.1 eV, has (+1/0) at 3.56 eV. That puts (+1/0) 0.51 eV below HSE06's conduction-band bottom. That study's energy at a charge of 0 isn't plain r²SCAN's, whose self-interaction tends to spread a carrier. The trapped electron's energy is taken from its orbital, as calculated in the same structure without that carrier. Not all of that study's levels are settled.", "At a charge of +1, it has 5 O at 1.73 to 2.05 Å, where Nb had 5 O at 1.75 to 2.12 Å. At a charge of 0, with one unpaired electron and 65% of the atoms' spin on one W, it has 5 O at 1.73 to 2.08 Å, where Nb had 5 O at 1.75 to 2.12 Å. At a charge of −1, with two unpaired electrons and 64% of the atoms' spin on one W, it has 6 O at 1.84 to 2.13 Å, where Nb had 6 O at 1.75 to 2.21 Å.", "The defect's own relaxation in DD-RSH-CAM gained 0.03 eV at +1, 0.31 eV at 0 and 0.57 eV at −1. With self-interaction taken out, the study in r²SCAN traps an electron 0.51 eV from the conduction-band bottom, at a charge of 0. Methods can differ by half an eV or more on such a carrier, even on one structure.", "At a charge of 0 the defect can capture a hole from the valence-band top, which frees 4.02 eV. The atoms then move, by 1.7 amu^½ Å in mass-weighted distance, and give 1.01 eV to phonons, so the emission peaks at 3.01 eV. Of that relaxation, 0.34 eV is the correction for the cell's size, mostly for the ions' polarisation beyond it. The motion and its forces are only those within the cell. By the forces that set off that motion, the phonons' mean energy is 88 meV, and so the Huang–Rhys factor is 12. That makes the band 0.70 eV wide at half its height in the cold, and 0.73 eV at 300 K. The two states' parabolas cross 2.2 eV up, which is the classical barrier to capture without light. Any error in DD-RSH-CAM's gap passes into these energies. Stiff modes rule the phonons' mean energy, so the Huang–Rhys factor is a lower bound. This isn't the light of a transition within W's own d or f shells, which wasn't calculated. This hybrid's light, as it's calculated here, wasn't checked against measurement.", "Where W has a partly filled d or f shell, its levels are less sure, since its starting structures and spins come from semilocal functionals, and a hybrid too can misplace such a shell. At a charge of −1 the extra electrons spread widely from each of the search's usual starting structures that settled in PBEsol, whose conduction band lies too low. So four distorted starting structures were relaxed again at a k-point where that band lies 0.11 eV higher. None gave a settled structure with those electrons localised in the gap. A DX centre isn't ruled out.", "No starting structure put a second electron into the first one's distortion, so a state with two may lie lower than any here, which would deepen its level or add one."]}, "run_times": ["HSE06 single point, with a search for lower states, in our DFT code, 2 runs (70 atoms): 123 to 276 s each on 8 vCPUs (AMD EPYC).", "HSE06 relaxation, with a search for lower states, in our DFT code, 5 runs (70 atoms): 216 to 2,791 s each on 8 vCPUs (AMD EPYC, Intel Xeon).", "HSE06 band edges of the host in our DFT code (14 atoms): 23 s on 16 vCPUs (AMD EPYC).", "HSE06 relaxation of the host's own cell in our DFT code (14 atoms): 71 s on 8 vCPUs (AMD EPYC).", "HSE06 band edges of the host in our DFT code (14 atoms): 105 s on 8 vCPUs (Intel Xeon).", "DD-RSH-CAM single point, with a search for lower states, in our DFT code, 2 runs (70 atoms): 458 to 558 s each on 8 vCPUs (AMD EPYC, Intel Xeon).", "DD-RSH-CAM relaxation, with a search for lower states, in our DFT code, 5 runs (70 atoms): 336 to 7,952 s each on 8 vCPUs (AMD EPYC, Intel Xeon).", "DD-RSH-CAM band edges of the host in our DFT code (14 atoms): 26 s on 16 vCPUs (AMD EPYC).", "DD-RSH-CAM relaxation of the host's own cell in our DFT code (14 atoms): 243 s on 8 vCPUs (Intel Xeon).", "DD-RSH-CAM band edges of the host in our DFT code (14 atoms): 176 s on 8 vCPUs (Intel Xeon).", "HSE06 single point of a reference in our DFT code, 2 runs (1 atoms): 19 to 20 s each on 8 vCPUs (AMD EPYC).", "r²SCAN single point, with a search for lower states, in our DFT code, 3 runs (70 atoms): 51 to 131 s each on 8 vCPUs (AMD EPYC, Intel Xeon).", "r²SCAN single point of a reference in our DFT code, 2 runs (1 atoms): 4 to 5 s each on 8 vCPUs (AMD EPYC)."]}